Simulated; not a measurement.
{"formula": "Sr2InBi4", "space_group": "I4/mmm", "property": "relaxed structure and formation energy", "method": {"name": "r²SCAN+rVV10", "program": "our DFT code"}, "notes": ["A learned potential took the relaxation's first steps, and DFT finished it. No distortion of lower symmetry was looked for, except any that an order of spins or orbitals brings, so the crystal may be unstable against one.", "The values with spin–orbit coupling rest on a further run, with no atom moved. All the others leave it out. In our tests on six compounds, our DFT code and VASP differed by 0.01 eV per atom on average in the coupling's effect on the formation energy.", "The hull is built from a list of measured and predicted phases of these elements, in the same method. Most of those were relaxed by a learned potential and then loosely by DFT, which in a few left the potential's cell as it was.", "Without spin–orbit coupling, which lowers free atoms of Tl, Pb, Bi and Po, the cohesive energy is too high.", "The states at the Fermi level are averaged over about 0.1 eV.", "The formation energy is relative to fcc Sr (ferromagnetic in r²SCAN+rVV10, unlike the real metal; the moments lower that metal by about 8 meV per Sr atom), fcc In and rhombohedral Bi.", "Our list of phases has no other structure of this formula, so none was compared."], "values": {"formation_energy_eV_per_atom": -0.563, "energy_above_hull_meV_per_atom": 77, "cohesive_energy_eV_per_atom": 2.95, "band_gap_eV": 0.0, "states_at_fermi_level_per_eV_per_atom": 0.37, "unenhanced_sommerfeld_coefficient_mJ_per_K2_per_mol_of_atoms": 0.87, "density_g_per_cm3": 7.88, "volume_Å3_per_atom": 33.88, "magnetic_order": "none", "formation_energy_with_spin_orbit_eV_per_atom": -0.579, "band_gap_with_spin_orbit_eV": 0.0, "states_at_fermi_level_with_spin_orbit_per_eV_per_atom": 0.43, "dimensions_of_bonding": 3, "is_polar": false, "nearest_neighbours_Å": {"Bi–Bi": 3.4, "Sr–In": 3.4}, "neighbours": {"Sr": "2 In at 3.40 Å and 8 Bi at 3.51 Å", "In": "4 Sr at 3.40 Å and 8 Bi at 3.51 Å [cuboctahedron]", "Bi": "4 Bi at 3.40 Å, 4 Sr at 3.51 Å and 2 In at 3.51 Å"}, "lowest_mixture_of_other_formulas": [{"formula": "Sr5In2Bi6", "space_group": "Pbam", "share_of_atoms": 0.696, "formation_energy_eV_per_atom": -0.859, "structure_is_from": "the Materials Project"}, {"formula": "Bi", "share_of_atoms": 0.214}, {"formula": "SrIn2Bi2", "space_group": "P6_3/mmc", "share_of_atoms": 0.089, "formation_energy_eV_per_atom": -0.474, "structure_is_by_analogy": true}], "energy_above_that_mixture_meV_per_atom": 77}, "structure": {"cell": {"a": 6.809, "c": 10.229}, "sites": [["Sr", "4c", 0, 0.5, 0], ["In", "2a", 0, 0, 0], ["Bi", "8f", 0.25, 0.25, 0.25]], "relaxed_in": "r²SCAN+rVV10", "before_relaxation": {"source": "a calculated one from the Alexandria database", "space_group": "I4/mmm", "cell": {"a": 6.882, "c": 10.382}, "sites": [["Sr", "4c", 0, 0.5, 0], ["In", "2a", 0, 0, 0], ["Bi", "8f", 0.25, 0.25, 0.25]]}}, "notes_on_the_results": {"notes": ["No moments survive from a start with parallel spins."], "on_the_method": {"known_error": "On compounds with a large volume per atom in our tests, it missed measured formation enthalpies by 0.06 eV per atom and volumes by 1.7% on average. Its competing phases and elements may have used any of our builds. Put on one zero, their energies agreed within 0.13 meV per atom in nine of ten, but about one magnetic run in fifty ended in another state."}}, "run_times": {"relaxation_and_ground_state": ["The learned potential PET-MAD, first guess at the structure, which DFT may not use (7 atoms): 10 s on 4 vCPUs (AMD EPYC).", "Our DFT code, r²SCAN+rVV10 single point, 4 runs (7 atoms): from 6 s (128 k-points, light settings) to 14 s (400 k-points) on 4 vCPUs (AMD EPYC), summing to 42 s.", "Our DFT code, r²SCAN+rVV10 relaxation, 2 runs (7 atoms): 9 s (200 k-points, 6 steps) and 10 s (400 k-points, 4 steps) on 16 vCPUs (AMD EPYC).", "Our DFT code, r²SCAN+rVV10 single point with band energies (7 atoms, 200 k-points, bands at 106 k-points): 9 s on 16 vCPUs (AMD EPYC).", "Our DFT code, r²SCAN+rVV10 single point with density of states (7 atoms, 75 k-points, 600-point k-mesh for the density of states): 14 s on 4 vCPUs (AMD EPYC).", "Our DFT code, r²SCAN+rVV10+SOC single point with density of states (7 atoms, 75 k-points, 600-point k-mesh for the density of states): 19 s on 16 vCPUs (AMD EPYC).", "Together these used 17 vCPU-minutes."]}}